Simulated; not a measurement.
{"formula": "MnSn2", "space_group": "I4/mcm", "property": "magnetocrystalline anisotropy and orbital moments", "method": {"name": "r²SCAN with spin–orbit coupling, in the projected form, by second variation, summed by tetrahedra, without the spins' canting", "program": "dft", "known_error": "On 20 ferromagnetic metals in our tests, given their measured structures and orders, it had the measured easy direction for 16 and the anisotropy constant within a factor of two for 10, but another order can reverse its sign. r²SCAN has no unique form for spins that can tilt. On 60 random magnets with small cells, in the DFT code but with smearing, older PAW data and coarser k-meshes, the spin–orbit part in its multicollinear form, which we trust less, differed from the projected form's by a median of 21%, and had the other sign for 6."}, "notes": ["In the calculated order, spins are opposed in half of the Mn–Mn pairs at 2.79 Å. The real crystal's pattern can be another.", "The anisotropy is for 0 K, and includes the dipolar energy. We haven't tested the orbital moments against measurements.", "The remaining notes are on the crystal's structure and ground state.", "r²SCAN puts grey tin, the reference for Sn, about 0.1 eV per atom too far below white tin, the metal (against the real difference in Mehl et al., arXiv:2010.07168). So a metal's formation energy can be about 0.1 eV too high for each Sn atom, as our fit to measured intermetallics also finds, with a wide scatter. That changes its energy above the hull only where elemental Sn is a competing phase.", "r²SCAN can give a metal moments that are too large, or that the real one lacks, and can choose the wrong order.", "r²SCAN's large moments on Mn made several metals' volumes over 5% too large in our tests."], "caution": "The crystal's structure or ground state is in some doubt; see the notes after the results.", "structure": {"cell": {"a": 6.734, "c": 5.577}, "sites": [["Mn", "4a", 0, 0, 0.25], ["Sn", "8h", 0.1656, 0.6656, 0]], "relaxed_in": "r²SCAN", "starting_structure": "a measured one from the Crystallography Open Database"}, "values": {"anisotropy_constant_MJ_per_m3": -1.06, "anisotropy_energy_meV_per_magnetic_atom": -0.42, "easy_plane_at_right_angles_to": "c", "direction_is_clear_of_the_k_point_error": true, "orbital_moments_μB": {"spins along c": {"Mn": 0.02}, "spins along a": {"Mn": 0.024}}}, "ground_state": {"method": "r²SCAN", "program": "dft", "energy_above_hull_meV_per_atom": 49, "magnetic_order": "antiferromagnetic"}, "notes_on_the_results": {"notes": ["Spin–orbit coupling is added to the collinear state by second variation. In r²SCAN the spin moments within atomic spheres are Mn ±3.60 μB.", "The spins lie in the plane at right angles to c. Along c they cost 0.42 meV per magnetic atom more, so K = −1.06 MJ/m³, to within about 0.03 from the k-points and how they are summed.", "In meV per magnetic atom, the energy along a less that along c is made of −0.41 from spin–orbit coupling in second variation with smearing, −0.02 from removing the smearing and +0.01 from the dipolar fields between the atoms (without a sample's shape). Half the change in each element's spin–orbit energy is Mn −0.11, Sn −0.30. That splits what two elements cause together equally between them, and would add up to the first part if second order were exact.", "Orbital moments are means over a site's atoms, projected on orthogonalised (Löwdin) atomic orbitals, in second variation, and positive where parallel to the atom's spin.", "The dipolar part is summed over the spin density of the run without spin–orbit coupling. It leaves out each atom's field on itself, taking an atom to be all the points that lie nearest to it.", "In its projected form, r²SCAN sees the spin density only along the direction that is being tested, so a tilt of the spins away from that direction has no exchange field. Symmetry lets the spins cant when they lie along some of these directions. The projected form leaves out the energy of that canting, which can exceed the whole anisotropy, and reverse its sign.", "The finest k-mesh has 1,944 points. The directions' energies are summed on it by tetrahedra, which have no smearing but converge more slowly with the k-mesh. The density, the spin and orbital moments and the elements' shares have a Gaussian smearing of 0.1 eV. The PAW data and the cutoff, of 528 eV, are the defaults of the DFT code.", "The remaining notes are on the crystal's structure and ground state.", "Its volume ends 6% larger than in the measured structure from which it began, which is beyond the usual error.", "In its magnetic order, a distortion shifts atoms by up to 0.03 Å, which is averaged out in the structure that is given."]}, "run_times": {"this_property": ["r²SCAN single point (24 atoms, 72 k-points, spin-polarised): 27 s on 8 vCPUs (Intel Xeon).", "NumPy and SciPy, dipolar sum over the spin density: 10 s on 8 vCPUs (Intel Xeon).", "r²SCAN single point with force-theorem magnetic anisotropy, continued from the converged state, 2 runs (24 atoms, 72 k-points, spin-polarised): 5.5 min (576-point k-mesh for the non-self-consistent bands) and 11 min (1,944-point k-mesh for the non-self-consistent bands) on 8 vCPUs (Intel Xeon).", "Together these used 2.2 vCPU-hours."]}}